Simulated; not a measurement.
{"property": "formation energy and charge levels of a defect in a 2D semiconductor or insulator", "host": "monolayer PdSe₂ (pentagonal)", "formula": "PdSe2", "defect": "Ti on a site of Pd", "symbol": "Ti_Pd", "series": ["Atoms on a site of Pd, in monolayer PdSe₂, with what is put in changing", "Monolayers with Ti on the site of a cation, with the host changing"], "method": "Plane-wave PAW DFT in our DFT code, on a free-standing monolayer that repeats only in its plane, with no symmetry and no vibrations. r²SCAN+rVV10 made 93 rough relaxations in a cell of 48 sites at one k-point, from different sites, remade bonds, random moves and net spins, and from the lowest neutral shapes among 120 relaxations in a learned potential. The search had no starts from the learned potential PET-MAD. In 3,051 other cases its starts gave a neutral form over 0.1 eV (4% of a typical gap) below the other first starts' in 1.0%, and such a form of another defect in 2.4%. That test covered only neutral states. r²SCAN+rVV10 relaxed the lowest few at each charge in the main cell of 72 sites at Γ, and HSE06, which has no dispersion here, relaxed the lowest few of those, and each charge's shape at the next. r²SCAN+rVV10 also tried HSE06's lowest. rev-vdW-DF2 relaxed only r²SCAN+rVV10's lowest, or failing that HSE06's. Each of these three functionals has its own lattice, which is held. Forces were brought under 0.025 eV/Å. The charges from −2 to +2 were tried. The screened hybrid is a single point on HSE06's structure. It is r²SCAN with a share of exact exchange that follows the sheet's calculated screening, from 7% at short range to 100% at long range. Spin–orbit coupling is only in the values that name it, which are single points with any moment along the normal. Each listed charge's lowest state in the main cell was tested by our DFT code's search for lower electronic states. A charged cell is corrected to a lone defect by our own form of the dielectric-slab correction (after Komsa and others, Phys. Rev. X 4, 031044), with r²SCAN+rVV10's static polarisabilities and the far atoms' potentials.", "lab_check_and_known_error": "This kind missed its lab check for levels, sites and ionisation energies, and passed it for the type of doping. The levels were measured by tunnelling in Mo and W dichalcogenides on substrates, while these sheets are free, and are themselves uncertain by 0.1 to 0.35 eV. With spin–orbit shifts added, HSE06's one-electron levels missed 21 measured depths by 0.30 eV on average (14% of the gap, against a mark of 10%), mostly by being shallower, and ordered 87% of clearly different pairs rightly. Its charge transition levels missed 12 by 0.29 eV (15%), the screened hybrid's by 0.27 (14%), and both ordered only 55% rightly. HSE06 had the measured type of doping in 24 of 26 cases, and the site, shape or spin in 10 of 14, some of them measured on thicker crystals, and two hosts' ionisation energies missed by 3% on average. Before doubtful measurements were set aside those were 25 of 29, 10 of 15 and, for three hosts, 6%. No formation energy was checked against a measurement. In r²SCAN+rVV10, and mostly in Mo and W dichalcogenides, a cell about twice as large moved formation energies and levels by 0.02 eV on average (under 1% of the mean energy or gap), though a shallow carrier's can move by 0.2. In that functional VASP repeated 49 formation energies to 0.02 eV on average (0.7% of their mean size), and 99 levels to under 0.01 eV (0.3% of the gap). In 59 cases from across this kind, a search with three times the starts found an HSE06 state that was over 0.1 eV lower (4% of a typical gap) at 10 of 195 charges, by up to 0.85 eV, though at none in a Mo or W dichalcogenide.", "definitions": "A defect counts as named while its guests stay near their sites and no other atom leaves its own by most of a bond. Other defects of the same atoms, such as swaps, weren't searched in full. Charge transition levels are thermodynamic, between the lowest shapes and spins found at each charge, and include the weakly screened energy of charging a sheet in vacuum. Of the band gaps, only the screened hybrid's and G₀W₀'s have that energy too, so a level just beyond another method's edge (a negative depth) can be inside a free sheet's gap. The screened hybrid's depths can be a few tenths of an eV too large, as its gap is mostly wider than G₀W₀'s and lacks spin–orbit coupling. A substrate or a dielectric would narrow the gap, and make donors and acceptors shallower. A carrier spreads over the cell if its mean weight on the outer half of the atoms is over 60% of that on all. A charge that is only such a carrier isn't counted, and a method that doesn't hold a charge has no value for its levels. A defect that is positive at mid-gap acts as a donor, and one that is negative as an acceptor, while a neutral one may still be a deep trap. There two charges are given where a level lies within 0.1 eV, and a neutral defect's spread carrier counts as given up. The screening length is 2π times the in-plane polarisability. One-electron levels are Kohn–Sham eigenvalues above that method's valence band, aligned by the far atoms with no charge correction. They're among the ten bands on either side of the last filled one, less those that spread over the cell. Without spin or spin–orbit coupling each holds two electrons. HSE06's solid reservoirs have r²SCAN+rVV10's cells, which are scaled to its own minimum unless they hold layers, chains or molecules. In a limit that is rich in one of the host's elements, the monolayer sets the other's, and no further compound is considered. A method in which the monolayer is unstable against its elements has no such limits. Heights count from the bent sheet, and nearest atoms are in Å from the defect's middle, with z along the normal. Moments are Hirshfeld's. A small v is a vacancy.", "notes": ["HSE06 suits metals poorly, so its formation energies that rest on metallic Pd are less sure, though the levels don't rest on that. In HSE06, r²SCAN+rVV10 and rev-vdW-DF2 that metal has a cohesion of about 3.0, 4.4 and 4.0 eV an atom.", "In HSE06 the level to the charge +2 lies well inside the valence band, and isn't listed.", "In HSE06 the level to the charge -2 lies well inside the conduction band, and isn't listed."], "host_values": {"lattice_constants_Å": {"HSE06": [5.681, 5.846], "r²SCAN+rVV10": [5.642, 5.846], "rev-vdW-DF2": [5.678, 5.882]}, "bonds_in_HSE06_Å": {"Se–Se": [2.37], "Pd–Se": [2.43, 2.44]}, "band_gap_eV": {"HSE06": 2.21, "screened hybrid": 2.8, "r²SCAN+rVV10": 1.61, "rev-vdW-DF2": 1.39, "r²SCAN+rVV10 with spin–orbit coupling": 1.6, "G₀W₀ from r²SCAN, on HSE06's structure": 2.54}, "valence_band_from_the_vacuum_eV": {"HSE06": -5.97, "screened hybrid": -6.3, "r²SCAN+rVV10": -5.61, "rev-vdW-DF2": -5.6, "r²SCAN+rVV10 with spin–orbit coupling": -5.61}, "static_screening_length_in_r²SCAN+rVV10_Å": 28.5, "formation_energy_eV_per_formula_unit": {"HSE06": -1.3, "r²SCAN+rVV10": -0.51, "rev-vdW-DF2": -0.38}}, "formation_energy_when_neutral_eV": {"from hcp Ti and fcc Pd": {"HSE06": -0.29, "r²SCAN+rVV10": -0.93, "rev-vdW-DF2": -0.73}, "on the two limits": "They are lower bounds, since a guest's own compounds with the host's elements may form first, which can raise them by several eV.", "Se-rich, with Ti from hcp Ti": {"HSE06": -1.59, "r²SCAN+rVV10": -1.44, "rev-vdW-DF2": -1.11}, "Pd-rich, with Ti from hcp Ti": {"HSE06": -0.29, "r²SCAN+rVV10": -0.93, "rev-vdW-DF2": -0.73}}, "charge_with_the_Fermi_level_at_mid_gap": {"HSE06": "0", "screened hybrid": "0", "r²SCAN+rVV10": "0", "rev-vdW-DF2": "0"}, "charges_stable_within_the_gap": {"HSE06": [1, 0, -1], "screened hybrid": [1, 0, -1]}, "charge_transition_levels": [{"transition": "(+1/0)", "caution": "Some of these results are doubtful; see the notes after them.", "from_the_vacuum_eV": {"HSE06": -5.66, "screened hybrid": -5.92, "r²SCAN+rVV10": -6.07, "rev-vdW-DF2": -6.29, "r²SCAN+rVV10 with spin–orbit coupling": -6.07}, "above_the_valence_band_eV": {"HSE06": 0.31, "screened hybrid": 0.37, "r²SCAN+rVV10": -0.46, "rev-vdW-DF2": -0.69, "r²SCAN+rVV10 with spin–orbit coupling": -0.47}, "below_the_conduction_band_eV": {"HSE06": 1.9, "screened hybrid": 2.43, "r²SCAN+rVV10": 2.07, "rev-vdW-DF2": 2.08, "r²SCAN+rVV10 with spin–orbit coupling": 2.07}, "notes_on_the_results": {"caution": ["At the charge +1 the carrier is lower when spread over the cell in r²SCAN+rVV10, where a higher state that holds it is counted."]}}, {"transition": "(0/-1)", "from_the_vacuum_eV": {"HSE06": -4.2, "screened hybrid": -4.21, "r²SCAN+rVV10": -4.12, "rev-vdW-DF2": -4.22, "r²SCAN+rVV10 with spin–orbit coupling": -4.12}, "above_the_valence_band_eV": {"HSE06": 1.77, "screened hybrid": 2.09, "r²SCAN+rVV10": 1.49, "rev-vdW-DF2": 1.38, "r²SCAN+rVV10 with spin–orbit coupling": 1.48}, "below_the_conduction_band_eV": {"HSE06": 0.44, "screened hybrid": 0.71, "r²SCAN+rVV10": 0.12, "rev-vdW-DF2": 0.01, "r²SCAN+rVV10 with spin–orbit coupling": 0.12}}], "agreement_of_the_methods": "HSE06, r²SCAN+rVV10 and rev-vdW-DF2 agree on the sign of the formation energy from the elements, and span 0.64 eV, or 69% of the largest. HSE06, screened hybrid, r²SCAN+rVV10 and rev-vdW-DF2 agree on its charge at mid-gap. From the vacuum, the 4 functionals' (+1/0) levels span 0.63 eV, or 28% of HSE06's gap. From the vacuum, the 4 functionals' (0/-1) levels span 0.10 eV, or 5% of HSE06's gap.", "states": [{"charge": 1, "method": "HSE06", "net_spin_μB": 1, "structure": "One Ti lies 0.34 Å along the normal and 0.49 Å sideways from a site of Pd, with 5 Se at 2.55 (×2), 2.61, 2.66 and 2.84 Å. The sheet bends by 0.3 Å across the cell.", "largest_moments_μB": ["Ti 1.04"], "Bader_charges_e": ["Ti +1.59"], "one_electron_levels_in_the_gap_eV": {"HSE06": ["1.38: up, empty, 48% on Ti, 36% on Se, 16% on Pd", "1.77: up, empty, 45% on Se, 34% on Ti, 21% on Pd", "2.03: up, empty, 48% on Se, 28% on Pd, 24% on Ti", "2.11: up, empty, 52% on Se, 37% on Pd, 12% on Ti", "1.63: down, empty, 46% on Se, 32% on Ti, 22% on Pd", "1.92: down, empty, 52% on Se, 29% on Pd, 19% on Ti", "2.06: down, empty, 57% on Se, 40% on Pd"], "r²SCAN+rVV10 with spin–orbit coupling": ["0.01: filled", "0.72: empty", "1.07 (×2): empty", "1.23: empty", "1.41: empty", "1.46 (×2): empty", "1.50 (×2): empty"]}, "charge_correction_eV": 0.68, "nearest_atoms": ["Ti 0.00 0.00 0.06", "Se -0.96 2.39 0.44", "Se -2.55 -0.47 0.67", "Se 1.87 1.03 -1.34", "Se 0.11 -2.16 -1.32", "Se 2.79 -0.45 0.29", "Se -0.96 -3.34 0.46", "Se -3.86 0.90 -0.76", "Pd 2.34 -2.74 -0.44"], "next_states_found": [{"higher_by_eV": {"HSE06": 0.59}, "net_spin_μB": 1, "structure": "One Se lies 1.13 Å outwards and 0.29 Å sideways from a site of Se, with 1 Ti at 2.25 Å and 1 Pd at 2.54 Å. From it, that site's other neighbours are 1 Se at 3.61 Å. One Ti lies 1.27 Å sideways from a site of Pd, with 4 Se at 2.25, 2.45, 2.54 and 2.70 Å and 2 Pd at 3.27 and 3.35 Å. From it, that site's other neighbours are 1 Se at 3.54 Å. Those two sites are 2.44 Å apart. The sheet bends by 0.4 Å across the cell."}]}, {"charge": 0, "method": "HSE06", "net_spin_μB": 0, "structure": "One Se lies 1.12 Å outwards and 0.46 Å sideways from a site of Se, with 1 Ti at 2.26 Å and 1 Pd at 2.55 Å. From it, that site's other neighbours are 1 Se at 3.58 Å. One Ti lies 0.97 Å sideways from a site of Pd, with 5 Se at 2.26, 2.52, 2.54, 2.70 and 3.01 Å and 2 Pd at 3.42 and 3.50 Å. Those two sites are 2.44 Å apart. The sheet bends by 0.5 Å across the cell.", "Bader_charges_e": ["Se -0.57", "Ti +1.67"], "one_electron_levels_in_the_gap_eV": {"HSE06": ["1.86: empty, 47% on Se, 28% on Ti, 25% on Pd", "2.04: empty, 49% on Se, 38% on Pd, 12% on Ti"], "r²SCAN+rVV10 with spin–orbit coupling": ["1.22 (×2): empty", "1.44 (×2): empty"]}, "nearest_atoms": ["Se -0.45 -0.48 2.08", "Ti 0.45 0.48 0.24", "Se 3.28 1.21 -0.46", "Se -1.74 1.15 -0.83", "Pd -1.27 -2.44 0.67", "Se 1.77 -1.73 -0.56", "Se 0.64 2.81 1.23", "Se -3.40 -1.76 -0.32", "Se 0.97 -3.25 1.07", "Pd -4.07 0.51 0.02", "Se 4.75 -0.23 0.72", "Pd -1.40 3.45 0.05", "Se 1.91 4.06 -0.37"], "next_states_found": [{"higher_by_eV": {"HSE06": 0.17}, "net_spin_μB": 2, "structure": "One Ti lies 0.37 Å along the normal and 0.27 Å sideways from a site of Pd, with 5 Se at 2.58, 2.60 (×2), 2.65 and 3.17 Å. The sheet bends by 0.3 Å across the cell."}]}, {"charge": -1, "method": "HSE06", "net_spin_μB": 1, "structure": "One Se lies 1.26 Å outwards and 0.45 Å sideways from a site of Se, with 1 Ti at 2.31 Å and 1 Pd at 2.49 Å. From it, that site's other neighbours are 1 Se at 3.74 Å. One Ti lies 0.53 Å inwards and 0.99 Å sideways from a site of Se, with 4 Se at 2.31, 2.50, 2.52 and 2.75 Å and 2 Pd at 3.22 and 3.35 Å. A site of Pd is empty, and around it Se–Se is 3.45 and 3.83 Å, against 3.33 and 3.55 Å in the perfect sheet. Those two sites are 2.44 Å apart. The sheet bends by 0.4 Å across the cell.", "largest_moments_μB": ["Ti 0.85", "Se 0.08", "Se -0.07"], "Bader_charges_e": ["Se -0.66", "Ti +1.57"], "one_electron_levels_in_the_gap_eV": {"HSE06": ["0.16: up, filled, 73% on Se, 20% on Pd, 7% on Ti", "0.31: up, filled, 73% on Se, 17% on Pd, 10% on Ti", "0.65: up, filled, 46% on Se, 41% on Ti, 13% on Pd", "0.15: down, filled, 76% on Se, 20% on Pd", "0.37: down, filled, 81% on Se, 18% on Pd"], "r²SCAN+rVV10 with spin–orbit coupling": ["0.08 (×2): filled", "0.30: filled", "0.33: filled", "0.77: filled", "1.36: empty"]}, "charge_correction_eV": 0.71, "nearest_atoms": ["Se -0.87 -0.63 2.23", "Ti 0.09 0.37 0.38", "Se 1.89 -1.62 -0.24", "Pd -1.32 -2.51 0.67", "Se -1.92 1.14 -0.89", "Se 0.81 2.70 1.00", "Se 3.77 1.20 -0.91", "Se -3.40 -1.77 -0.36", "Se 0.93 -3.24 1.21", "Pd -1.34 3.38 0.00", "Pd -4.11 0.48 0.09", "Se 4.93 -0.09 0.67", "Se 2.06 3.98 -0.64"], "next_states_found": [{"higher_by_eV": {"HSE06": 0.28}, "net_spin_μB": 1, "structure": "One Se lies 1.85 Å inwards and 0.26 Å sideways from a site of Se, with 1 Se at 2.36 Å, 1 Pd at 2.48 Å and 1 Ti at 2.66 Å. One Se lies 1.08 Å outwards and 0.97 Å sideways from a site of Se, with 1 Ti at 2.33 Å and 1 Pd at 2.51 Å. From it, that site's other neighbours are 1 Se at 3.76 Å. One Ti lies 0.07 Å along the normal and 1.01 Å sideways from a site of Pd, with 5 Se at 2.33, 2.66, 2.69 (×2) and 3.05 Å and 1 Pd at 3.28 Å. The sheet bends by 0.4 Å across the cell."}]}], "lowest_neutral_shapes_of_the_search": [{"method": "r²SCAN+rVV10, roughly, in the small cell", "above_the_lowest_eV": 0.0, "net_spin_μB": 0, "structure": "One Se lies 1.10 Å outwards and 0.45 Å sideways from a site of Se, with 1 Ti at 2.28 Å and 1 Pd at 2.53 Å. From it, that site's other neighbours are 1 Se at 3.61 Å. One Ti lies 0.98 Å sideways from a site of Pd, with 5 Se at 2.28, 2.52, 2.54, 2.70 and 3.02 Å and 2 Pd at 3.40 and 3.48 Å. Those two sites are 2.45 Å apart. The sheet bends by 0.4 Å across the cell."}, {"method": "r²SCAN+rVV10, roughly, in the small cell", "above_the_lowest_eV": 0.66, "net_spin_μB": 2, "structure": "One Ti lies 0.39 Å along the normal and 0.36 Å sideways from a site of Pd, with 5 Se at 2.54, 2.58 (×2), 2.64 and 3.00 Å. The sheet bends by 0.2 Å across the cell."}, {"method": "r²SCAN+rVV10, roughly, in the small cell", "above_the_lowest_eV": 0.7, "net_spin_μB": 2, "structure": "One Ti lies 0.15 Å along the normal and 0.78 Å sideways from a site of Pd, with 5 Se at 2.44, 2.51, 2.58, 2.64 and 2.87 Å and 1 Pd at 3.51 Å. Of the host's atoms, these have drawn apart: Se–Se from 2.39 to 3.01 Å. The sheet bends by 0.4 Å across the cell."}], "run_times": ["r²SCAN+rVV10 single point in our DFT code (48 atoms): 26 s on 4 vCPUs (AMD EPYC).", "r²SCAN+rVV10 rough relaxations of the search, up to eight in turn, in our DFT code, 24 runs (48 atoms): 118 to 2,681 s each on 4 vCPUs (AMD EPYC 9755).", "relaxations with a learned potential, and not DFT (48 atoms): 3 s on one shared H100.", "r²SCAN+rVV10 single point in our DFT code, 7 runs (72 atoms): 30 to 232 s each on 16 vCPUs (AMD EPYC, AMD EPYC 9755).", "r²SCAN+rVV10 relaxation in our DFT code, 11 runs (72 atoms): 149 to 417 s each on 16 vCPUs (AMD EPYC 9755, Intel Xeon 6975P-C, Intel Xeon Platinum 8488C).", "HSE06 single point in our DFT code (72 atoms): 16 s on one H200.", "HSE06 relaxation in our DFT code, 14 runs (72 atoms): 13 to 37 s each on one H100.", "HSE06 search for a lower electronic state in our DFT code, 5 runs (72 atoms): 40 to 54 s each on one H100.", "r²SCAN+rVV10 search for a lower electronic state in our DFT code, 7 runs (72 atoms): 367 to 616 s each on 16 vCPUs (AMD EPYC 9755, Intel Xeon 6975P-C).", "screened hybrid single point in our DFT code (72 atoms): 26 s on one H200.", "screened hybrid single point with a search for a lower electronic state in our DFT code, 5 runs (72 atoms): 37 to 106 s each on one H100.", "rev-vdW-DF2 single point in our DFT code (72 atoms): 23 s on 16 vCPUs (AMD EPYC).", "rev-vdW-DF2 relaxation with a search for a lower electronic state in our DFT code, 5 runs (72 atoms): 101 to 427 s each on 16 vCPUs (AMD EPYC 9755).", "r²SCAN+rVV10 spin–orbit single point in our DFT code (72 atoms): 11 s on one H200.", "r²SCAN+rVV10 spin–orbit single point with a search for a lower electronic state in our DFT code, 5 runs (72 atoms): 18 to 40 s each on one H100."]}